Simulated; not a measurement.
{"formula": "PdO", "space_group": "P4_2/mmc", "property": "electric field gradients and quadrupole couplings", "method": {"name": "r²SCAN", "program": "dft", "known_error": "In our tests on 74 crystals, 83 quadrupole couplings of various elements lay typically 10% from the measured ones, and within 25% four times in five, though small ones can be far off."}, "notes": ["The gradients are for atoms at rest. Vzz is the tensor's principal value of largest size. A coupling is the size of eQVzz/h, for the isotope's tabulated quadrupole moment Q (Stone, IAEA, INDC(NDS)-0833, 2021)."], "caution": "The crystal's structure or ground state is in some doubt; see the notes after the results.", "structure": {"cell": {"a": 3.054, "c": 5.365}, "sites": [["Pd", "2c", 0, 0.5, 0], ["O", "2e", 0, 0, 0.25]], "relaxed_in": "r²SCAN", "starting_structure": "a calculated one from the Open Quantum Materials Database"}, "values": {"sites": {"Pd": {"Vzz_1e21_V_per_m2": null}, "O": {"Vzz_1e21_V_per_m2": 2.02, "asymmetry": 0.0, "Vzz_axis": "along c", "isotope": "17O", "quadrupole_coupling_size_MHz": 1.25, "highest_NQR_line_MHz": 0.376}}}, "ground_state": {"method": "r²SCAN", "program": "dft", "energy_above_hull_meV_per_atom": 0, "magnetic_order": "none"}, "notes_on_the_results": {"notes": ["In 10²¹ V/m², Vzz comes out as −13.7 (asymmetry 0.30) at Pd. That isn't given as a value, since it's what is left of large parts that cancel, on which our codes have disagreed.", "By Löwdin's projections, O's p orbital along the axis of Vzz holds 1.60 electrons, and the two across it 1.65 each on average. These counts move charge from anions to cations, so they compare only between sites with like neighbours, and to about 0.03 electron. In our tests an imbalance of under 0.2 electron followed the gradient poorly.", "The remaining notes are on the crystal's structure and ground state.", "The crystal's relaxation began in space group C2/c with 4 atoms in the primitive cell, and ended within 0.03 Å of the higher symmetry of space group P4_2/mmc.", "The ground state's bands, in r²SCAN, touch or overlap only slightly, and that functional can close a real gap."]}, "run_times": {"this_property": ["r²SCAN single point with electric field gradients (4 atoms, 20,280 k-points): 10 s on 16 vCPUs (AMD EPYC).", "r²SCAN single point with electric field gradients (4 atoms, 7,938 k-points): 14 s on 4 vCPUs (AMD EPYC).", "r²SCAN single point (4 atoms, 4,096 k-points): 11 s on 4 vCPUs (AMD EPYC).", "Together these used 4.3 vCPU-minutes."]}}